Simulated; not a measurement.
{"formula": "NaMgP", "space_group": "P4/nmm", "property": "elastic stiffness", "method": {"name": "r²SCAN, from the stresses under strains of about 1% with the atoms relaxed, at 0 K", "program": "dft", "known_error": "In our tests of r²SCAN on semiconductors and insulators without moments, the bulk modulus was typically 6% from the measured one (167 crystals), and the shear modulus 4%, mostly too high (57)."}, "notes": ["The constants are the independent ones, in Voigt's notation, with x along a and y in the plane of a and b.", "The first three moduli are a polycrystal's, as Hill's means of Reuss's and Voigt's bounds, and they give the sound speeds and the Debye temperature. The hydrostatic bulk modulus is a single crystal's, in the limit of zero pressure. The minimum conductivity is Cahill's estimate of what vibrations alone would carry in the same solid fully disordered, at high temperature, and isn't the crystal's.", "An elastically stable crystal can still have unstable vibrations.", "The remaining notes are on the crystal's structure and ground state.", "The gap in r²SCAN is typically 20 to 30% too narrow, by our tests."], "caution": "The crystal's structure or ground state is in some doubt; see the notes after the results.", "structure": {"origin_choice": 2, "cell": {"a": 4.302, "c": 6.897}, "sites": [["Na", "2c", 0.25, 0.25, 0.3705], ["Mg", "2a", 0.75, 0.25, 0], ["P", "2c", 0.25, 0.25, 0.7898]], "relaxed_in": "r²SCAN", "starting_structure": "a calculated one, made by putting other elements into a structure from the Materials Project or the Crystallography Open Database and relaxing it with the learned potential PET-OMat"}, "values": {"bulk_modulus_GPa": 40.6, "shear_modulus_GPa": 25.0, "young_modulus_GPa": 62.2, "poisson_ratio": 0.24, "elastically_stable": true, "elastic_constants_GPa": {"C11": 93.3, "C12": 4.9, "C13": 23.3, "C33": 76.1, "C44": 17.7, "C66": 26.1}, "density_g_per_cm3": 2.04, "hydrostatic_bulk_modulus_GPa": 40.6, "bulk_modulus_bounds_GPa": [40.6, 40.6], "shear_modulus_bounds_GPa": [23.6, 26.4], "universal_anisotropy_index": 0.6, "bulk_over_shear_modulus": 1.63, "young_moduli_along_x_y_z_GPa": [86.1, 86.1, 65.0], "linear_compressibilities_along_x_y_z_per_TPa": [8.27, 8.27, 8.08], "longitudinal_sound_speed_km_per_s": 6.03, "transverse_sound_speed_km_per_s": 3.5, "mean_sound_speed_km_per_s": 3.89, "debye_temperature_K": 417, "minimum_lattice_thermal_conductivity_W_per_m_K": 0.94}, "ground_state": {"method": "r²SCAN", "program": "dft", "energy_above_hull_meV_per_atom": 5, "magnetic_order": "none"}, "notes_on_the_results": {"notes": ["The remaining notes are on the crystal's structure and ground state.", "The crystal lies 5 meV per atom above another structure of this formula, one from our own calculations in space group P4/nmm too but with its atoms arranged differently."]}, "run_times": {"this_property": ["r²SCAN relaxation in a fixed cell for the elastic constants, 5 runs (6 atoms, 150 k-points): from 6 s (2 steps) to 27 s (4 steps) on 4 vCPUs (Intel Xeon), summing to 68 s."]}}